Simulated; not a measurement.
{"formula": "Si2CN4", "space_group": "Aea2", "property": "a dopant's or impurity's charge states, levels and formation energy", "of": {"defect": "interstitial Ar"}, "series": ["Guests between the atoms in Si2CN4 (Aea2)", "Ar between the atoms in different crystals"], "results": {"r²SCAN": {"method": {"name": "r²SCAN supercell at one k-point, searched from several starting structures in PBEsol, corrected for its size, and set against HSE06's band edges, with the energies of the states that are stable or nearly so from a larger supercell of 168 atoms", "program": "VASP 6.6.1 for the supercells and the alignment of the band edges, and our DFT code for the host's permittivities, gap in HSE06 and competing phases, with our own scripts for the search, the relaxations and the size correction", "known_error": "As it's run here, against 10 measured levels of interstitials (all in Si or Ge), this method was 0.08 eV off on average, or 7% of the gap (18% at worst), where guessing mid-gap is 27% off. Any that it didn't find in the gap (2) count as at its edge. That passed our mark. The tests of the method as it's run here weren't blind: the calculation, and our rules for which values count, were refined after results on those cases had been seen, though nothing was fitted to them. Formation energies were checked only for 8 interstitial 3d metals in Si, and were 0.43 eV (16%) from measured ones on average, and mostly too low.", "formation_energies": "They are VASP's, all raised by 0.02 eV, which is our DFT code's difference from it on single points at a charge of 0, each with its own elements. That is because VASP's PAW files here are lighter."}, "values": {"host_band_gap_in_HSE06_eV": 5.77, "stable_charges": [0, -2, -4], "transition_levels": [{"charges": "0/-2", "above_valence_band_eV": 4.69, "below_conduction_band_eV": 1.08}, {"charges": "-2/-4", "above_valence_band_eV": 5.49, "below_conduction_band_eV": 0.28}], "formation_energy_with_fermi_level_at_valence_band_top_eV": {"0": 1.07, "-1": 6.44, "-2": 10.44, "-3": 16.57, "-4": 21.43}, "formation_energy_with_fermi_level_in_mid_gap_eV": 1.07, "growth_for_these_energies": {"favours_the_defect": "most", "chemical_potentials_from_elements_at_0_K_eV": {"Ar": 0.0}, "in_equilibrium_with": ["elemental Ar"]}}, "bader_charges": {"method": "Bader's partition of r²SCAN's density in our DFT code, on VASP's structures and spins, in units of e. They are usually much smaller than formal charges.", "by_the_cell's_charge": {"0": {"guest": -0.02, "nearest_neighbours": [{"element": "Si", "count": 4, "mean_charge": 3.24, "in_the_perfect_crystal": 3.25}, {"element": "C", "count": 4, "mean_charge": 1.93, "in_the_perfect_crystal": 1.94}, {"element": "N", "count": 10, "mean_charge": -1.92, "in_the_perfect_crystal": -1.93}]}, "−2": {"guest": -0.03, "nearest_neighbours": [{"element": "Si", "count": 5, "mean_charge": 3.22, "in_the_perfect_crystal": 3.25}, {"element": "C", "count": 4, "mean_charge": 1.77, "in_the_perfect_crystal": 1.94}, {"element": "N", "count": 10, "mean_charge": -1.93, "in_the_perfect_crystal": -1.93}]}, "−4": {"guest": -0.04, "nearest_neighbours": [{"element": "Si", "count": 4, "mean_charge": 3.22, "in_the_perfect_crystal": 3.25}, {"element": "C", "count": 4, "mean_charge": 1.62, "in_the_perfect_crystal": 1.94}, {"element": "N", "count": 10, "mean_charge": -1.95, "in_the_perfect_crystal": -1.93}]}}}, "second_code": {"method": "Our DFT code repeated the stable states in r²SCAN as single points on VASP's structures and spins, with its own PAW files and its own energies of the elements. It then searched each for a lower electronic state, with the spin free and the atoms held. The structures, the band edges, any change in a larger supercell and any hydrogen-like estimate are taken from the first calculation, so those aren't checked.", "levels_above_valence_band": {"(0/−2)": {"VASP_eV": 4.69, "dft_eV": 4.71, "difference_as_percent_of_the_gap": 0.5}, "(−2/−4)": {"VASP_eV": 5.49, "dft_eV": 5.52, "difference_as_percent_of_the_gap": 0.4}}, "formation_energy_from_the_elements_in_mid_gap": {"VASP_eV": 1.05, "dft_eV": 1.07, "difference_as_percent": 1.6}, "search_by_charge": {"0": "It found no state more than 0.05 eV lower.", "−2": "It found no state more than 0.05 eV lower.", "−4": "It found no state more than 0.05 eV lower."}}, "g0w0": {"method": "Our DFT code ran G₀W₀ from r²SCAN, without spin–orbit coupling, on the host's own cell, with a k-mesh of 3×3×3, and on the defect's closed shells, with the supercell's 84 sites and one k-point. A closed shell's quasiparticle gives the level with the atoms held, and our own code corrects that for the cell's size, taking its charge as a point. VASP's energy of the relaxation that follows is added where an electron leaves, and subtracted where one arrives. A level that takes several electrons at once is the mean of its steps. These levels weren't converged in the cell's size or checked against measurements, and a d or f level can depend strongly on the functional from which G₀W₀ starts.", "host's_gap_eV": 7.07, "levels": {"(−2/−4)": {"r²SCAN's_level_as_percent_of_HSE06's_gap": 95, "no_value_in_G₀W₀": "Some of the charge went to a band."}}}}, "HSE06": {"method": {"name": "HSE06 supercell at one k-point, with the atoms relaxed from where r²SCAN left them after a search in PBEsol, and corrected for its size, with r²SCAN's changes of energy in a larger supercell of 168 atoms", "program": "Our DFT code, after the semilocal runs in VASP 6.6.1, with our own scripts for the search, the relaxations and the size correction", "known_error": "As it's run here, against 9 measured levels of interstitials (all in Si or Ge), this method was 0.13 eV off on average, or 12% of the gap (28% at worst), where guessing mid-gap is 26% off. Any that it didn't find in the gap (2) count as at its edge. That missed our pass mark, since it lacked over a fifth of the levels. It gave no value for 1 more. The tests of the method as it's run here weren't blind: the calculation, and our rules for which values count, were refined after results on those cases had been seen, though nothing was fitted to them."}, "values": {"host_band_gap_eV": 5.78, "stable_charges": [0, -2, -4], "transition_levels": [{"charges": "0/-2", "above_valence_band_eV": 4.69, "below_conduction_band_eV": 1.09}, {"charges": "-2/-4", "above_valence_band_eV": 5.49, "below_conduction_band_eV": 0.29}]}}, "DD-RSH-CAM": {"method": {"name": "DD-RSH-CAM supercell at one k-point, with the atoms relaxed from where r²SCAN left them after a search in PBEsol, and corrected for its size, with r²SCAN's changes of energy in a larger supercell of 168 atoms", "program": "Our DFT code, after the semilocal runs in VASP 6.6.1, with our own scripts for the search, the relaxations and the size correction", "known_error": "As it's run here, against 9 measured levels of interstitials (all in Si or Ge), this method was 0.23 eV off on average, or 20% of the gap (54% at worst), and mostly too high, where guessing mid-gap is 26% off. Any that it didn't find in the gap (2) count as at its edge. That missed our pass mark, since it lacked over a fifth of the levels. It gave no value for 1 more. The tests of the method as it's run here weren't blind: the calculation, and our rules for which values count, were refined after results on those cases had been seen, though nothing was fitted to them."}, "values": {"host_band_gap_eV": 7.46, "stable_charges": [0, -2, -4], "transition_levels": [{"charges": "0/-2", "above_valence_band_eV": 5.84, "below_conduction_band_eV": 1.62}, {"charges": "-2/-4", "above_valence_band_eV": 6.63, "below_conduction_band_eV": 0.83}]}}}, "agreement": "The functionals r²SCAN, HSE06 and DD-RSH-CAM agree that this defect can turn negative (an acceptor level), and that it is stable at a charge of 0, −2 and −4. A level counts here however deep it is, and needn't dope the crystal. Of the levels that can be compared, (−2/−4) differs most: r²SCAN, HSE06 and DD-RSH-CAM put it 95%, 95% and 89% of the way up their gaps, and differ by 6% of the gap. These results aren't independent: the hybrids start from r²SCAN's structures and spins, or from each other's, and try no other charge, and r²SCAN takes HSE06's band edges.", "formation_energy_from_the_elements_in_mid_gap": {"about": "The guest comes from its element at 0 K, and any atom that it replaces returns to its own, so no compound limits their chemical potentials. The Fermi level is in the middle of HSE06's gap, and each method has its own lowest charge there. The elements have r²SCAN's structures and magnetic orders in each method, but for weak moments and moves worth under 0.05 eV, and any change that r²SCAN found in a larger supercell is added in each. Unless it's noted otherwise, the r²SCAN and rev-vdW-DF2 values are VASP's, shifted by our DFT code's difference from it on single points in r²SCAN. The HSE06 value comes from the same code and supercells as its levels, with no dispersion forces. The rev-vdW-DF2 value comes from single points in VASP on r²SCAN's structures and spins, at each charge within 0.5 eV of the lowest in r²SCAN. HSE06's and rev-vdW-DF2's formation energies haven't been checked against measurements.", "r²SCAN": {"program": "VASP, shifted towards our DFT code", "charge": 0, "energy_eV": 1.07}, "HSE06": {"program": "our DFT code", "charge": 0, "energy_eV": 1.34, "by_charge_with_fermi_level_at_valence_band_top_eV": {"0": 1.34, "−2": 10.72, "−4": 21.71}}, "rev-vdW-DF2": {"program": "VASP, shifted towards our DFT code", "charge": 0, "energy_eV": 0.82}, "agreement": {"on_the_sign": "they agree", "spread_eV": 0.52, "spread_as_percent_of_the_mean_size": 48}}, "explaining_quantities": {"about": "These are for the first supercell, and the charges that came out stable, except those whose energy is only an estimate. Each functional relaxes from the last one's structure, and stops once it's predicted to gain under 8 meV more (16 in r²SCAN, after its first step), so distances may be a few hundredths of an Å off its own minimum, or still the last one's. One k-point can split bonds that should be equal, by as much as 6% for a soft centre in a narrow gap, and so a splitting of that size doesn't show a real distortion. A guest's move off its site may be false too. Orbitals are Kohn–Sham ones at the supercell's one k-point, which misses the band edges, and count from that functional's own valence-band top with no correction for the cell's charge, so they aren't transition levels. The nearest atoms needn't all be bonded.", "host_band_edges_on_r²SCAN's_structure_with_the_mean_potentials_aligned": {"r²SCAN": {"valence_band_top_eV": 0.0, "conduction_band_bottom_eV": 4.94}, "HSE06": {"valence_band_top_eV": -0.61, "conduction_band_bottom_eV": 5.17}}, "host_static_permittivity_in_r²SCAN_principal_values": [5.0, 5.1, 8.9], "r²SCAN": {"moments_and_shares": "within VASP's atomic spheres", "by_charge": {"0": {"nearest_atoms_Å": {"C": [2.71, 2.72, 2.87, 2.88], "N": [2.93, 2.94, 2.97, 2.98, 3.03, 3.05, 3.17, 3.18]}, "largest_move_of_a_host_atom_Å": 0.33, "the_cell's_moment_μB": 0, "highest_filled_orbital": {"eV": -0.03, "percent_on_the_guest": 0}, "lowest_empty_orbital": {"eV": 4.97, "percent_on_the_guest": 0}}, "-2": {"nearest_atoms_Å": {"C": [2.83, 2.86, 2.86, 3.15], "N": [2.85, 3.01, 3.02, 3.04, 3.07, 3.14, 3.16, 3.2]}, "largest_move_of_a_host_atom_Å": 1.21, "the_cell's_moment_μB": 0, "highest_filled_orbital": {"eV": 1.77, "percent_on_the_guest": 1}, "lowest_empty_orbital": {"eV": 4.74, "percent_on_the_guest": 0}}, "-4": {"nearest_atoms_Å": {"C": [2.83, 2.98, 3.14], "N": [2.91, 2.97, 3.0, 3.04, 3.06, 3.11, 3.15, 3.23, 3.29]}, "largest_move_of_a_host_atom_Å": 1.18, "the_cell's_moment_μB": 0, "highest_filled_orbital": {"eV": 1.56, "percent_on_the_guest": 1}, "lowest_empty_orbital": {"eV": 4.44, "percent_on_the_guest": 0}}}}, "HSE06": {"moments_and_shares": "Hirshfeld's and Voronoi's, in our DFT code", "by_charge": {"0": {"nearest_atoms_Å": {"C": [2.7, 2.71, 2.87, 2.88], "N": [2.93, 2.93, 2.95, 2.96, 3.02, 3.03, 3.18, 3.18]}, "largest_move_of_a_host_atom_Å": 0.32, "the_cell's_moment_μB": 0, "highest_filled_orbital": {"eV": -0.05, "percent_on_the_guest": 0}, "lowest_empty_orbital": {"eV": 5.84, "percent_on_the_guest": 0}}, "-2": {"nearest_atoms_Å": {"N": [2.83, 2.99, 3.01, 3.04, 3.06, 3.13, 3.18, 3.18], "C": [2.84, 2.84, 2.87, 3.15]}, "largest_move_of_a_host_atom_Å": 1.2, "the_cell's_moment_μB": 0, "highest_filled_orbital": {"eV": 1.66, "percent_on_the_guest": 1}, "lowest_empty_orbital": {"eV": 5.65, "percent_on_the_guest": 1}}, "-4": {"nearest_atoms_Å": {"C": [2.83, 2.98, 3.12], "N": [2.89, 2.95, 3.01, 3.04, 3.06, 3.13, 3.15, 3.24, 3.31]}, "largest_move_of_a_host_atom_Å": 1.17, "the_cell's_moment_μB": 0, "highest_filled_orbital": {"eV": 1.52, "percent_on_the_guest": 1}, "lowest_empty_orbital": {"eV": 5.39, "percent_on_the_guest": 0}}}}, "DD-RSH-CAM": {"moments_and_shares": "Hirshfeld's and Voronoi's, in our DFT code", "by_charge": {"0": {"nearest_atoms_Å": {"C": [2.67, 2.68, 2.85, 2.86], "N": [2.91, 2.91, 2.93, 2.94, 2.97, 2.98, 3.19, 3.21]}, "largest_move_of_a_host_atom_Å": 0.27, "the_cell's_moment_μB": 0, "highest_filled_orbital": {"eV": -0.06, "percent_on_the_guest": 0}, "lowest_empty_orbital": {"eV": 7.51, "percent_on_the_guest": 0}}, "-2": {"nearest_atoms_Å": {"C": [2.81, 2.84, 2.86, 3.12], "N": [2.82, 2.95, 2.97, 3.0, 3.04, 3.1, 3.2, 3.2]}, "largest_move_of_a_host_atom_Å": 1.16, "the_cell's_moment_μB": 0, "highest_filled_orbital": {"eV": 1.67, "percent_on_the_guest": 1}, "lowest_empty_orbital": {"eV": 7.33, "percent_on_the_guest": 1}}, "-4": {"nearest_atoms_Å": {"C": [2.8, 3.0, 3.11, 3.34], "N": [2.89, 2.95, 3.0, 3.03, 3.03, 3.1, 3.11, 3.26]}, "largest_move_of_a_host_atom_Å": 1.14, "the_cell's_moment_μB": 0, "highest_filled_orbital": {"eV": 1.55, "percent_on_the_guest": 1}, "lowest_empty_orbital": {"eV": 7.07, "percent_on_the_guest": 0}}}}}, "structure": {"host": {"relaxed_in": "r²SCAN", "relaxed_by": "our DFT code", "cell": {"a": 5.467, "b": 13.926, "c": 4.85}, "sites": [["Si", "8b", 0.097, 0.2023, 0], ["C", "4a", 0, 0, 0.0491], ["N", "8b", 0.0282, 0.0856, 0.0553], ["N", "8b", 0.1257, 0.228, 0.6543]], "starting_structure": "a calculated one from the Materials Project"}, "defect_in_r²SCAN": {"supercell_vectors_Å": [[10.935, 0.0, 0.0], [5.467, -6.963, -7.274], [5.467, 6.963, -7.274]], "the_16_nearest_atoms_from_the_guest_by_charge_Å": {"0": [["C", -0.01, -0.02, 2.71], ["C", -0.02, -0.03, -2.72], ["C", 2.87, -0.04, 0.01], ["C", -2.88, -0.01, 0.02], ["N", 0.03, -1.24, -2.66], ["N", -0.07, 1.17, -2.69], ["N", -0.21, 1.17, 2.72], ["N", 0.19, -1.21, 2.71], ["N", 2.77, -1.24, 0.04], ["N", -2.8, 1.19, 0.07], ["N", 2.95, 1.16, 0.03], ["N", -2.94, -1.21, 0.04], ["N", -0.7, 3.07, 0.55], ["N", 0.68, -3.12, 0.55], ["Si", -2.24, 2.77, -0.21], ["Si", 2.21, -2.82, -0.22]], "-2": [["C", -0.03, -0.08, 2.83], ["N", 0.32, -1.11, -2.6], ["C", -2.85, -0.08, 0.25], ["C", 2.85, -0.08, 0.23], ["N", -2.77, 1.13, 0.32], ["N", 0.41, 1.21, -2.73], ["N", 2.75, -1.28, 0.3], ["N", -0.2, 1.11, 2.85], ["N", 0.13, -1.28, 2.86], ["C", 0.84, 0.01, -3.04], ["N", 2.95, 1.12, 0.22], ["N", -2.92, -1.29, 0.24], ["N", -0.68, 3.05, 0.76], ["N", 0.68, -3.18, 0.78], ["Si", -2.22, 2.72, 0.0], ["Si", 2.21, -2.87, 0.0]], "-4": [["C", -0.19, -0.1, 2.82], ["N", 0.13, -1.16, -2.66], ["N", 0.23, 1.17, -2.72], ["C", -2.97, -0.14, 0.21], ["N", 2.69, -1.26, 0.44], ["N", -2.84, 1.06, 0.28], ["N", -0.39, 1.09, 2.83], ["N", 2.91, 1.06, 0.32], ["C", 0.66, -0.02, -3.07], ["N", 0.0, -1.29, 2.87], ["N", -0.83, 3.03, 0.74], ["N", 0.54, -3.16, 0.75], ["C", 3.26, -0.12, 0.78], ["N", -3.08, -1.34, 0.19], ["Si", 2.12, -2.72, 0.03], ["Si", -2.35, 2.67, -0.03]]}}}, "notes": {"on all the methods": ["Where this defect is negative, the Ar atom itself probably stays neutral, and the carriers lie mostly on the host's atoms, so those levels aren't Ar's own. It wasn't tested whether the same distortion would hold them without the Ar, and no barrier to it was calculated.", "Charges from +2 to −4 were calculated, in a supercell of 84 atoms whose images lie 10.9 Å apart. There, at one mean-value k-point, away from Γ, VASP relaxed 127 defect structures with PBEsol, and then, with r²SCAN, the best at each charge that the defect held. A relaxation stops, often at its first step in the second functional, once it is predicted to gain under 4 meV more in the first or 8 meV in the second (16 after its first step), and that gain is counted. One that runs out of steps may have up to 50 meV left. The size correction (after Kumagai and Oba) uses a static permittivity of 5.0 to 8.9 by axis. Of the structures in PBEsol, 72 began from random places, at charges of 0, −2 and −4, and seven of these came to no usable end. An earlier best structure at each such charge was also relaxed further in PBEsol, towards a tolerance of 0.2 meV. Where PBEsol left other forms near the best there, the lowest few were relaxed in r²SCAN too. Last, three in PBEsol began from the best structure of a nearby charge, which led to a lower state at a charge of −3. That stage, with its finds carried to nearby charges, lowered the first supercell's own state by 0.09 eV at −2, 0.46 eV at −3 and 0.37 eV at −4. Since the first supercell's size can decide between close structures, three more of them, at charges of −2 and −4, were relaxed in r²SCAN in a larger one too. No clearly lower state came of that.", "Only its likeliest places and some random ones were calculated, so a lower one may have been missed.", "A guest that takes a host atom's site, and leaves that atom between the others, can count as this defect too, but the search often misses such forms. The values aren't compared with those of the two as separate defects, which may cost less.", "Only the nearest neighbours are listed, so longer bonds may be left out.", "Every value leaves out spin–orbit coupling, which in r²SCAN hardly changes the host's gap.", "The host was relaxed with its symmetry kept. On a coarser k-mesh that both codes took, VASP's gap with the supercell's PAW files differs from our DFT code's in HSE06 by +0.001 eV (+0.0%), and in DD-RSH-CAM by +0.026 eV (+0.4%).", "DD-RSH-CAM's share of exact exchange comes from the electronic permittivity in r²SCAN, and wasn't made self-consistent. Fitted to the screening in the random-phase approximation on r²SCAN's bands, its inverse range is 1.31 Å⁻¹.", "The search can still miss a lower structure. In 91 settled defects of a random sample, twelve further random starting structures at each charge that they held lowered the least energy at some Fermi level by over 0.1 eV in 11, in r²SCAN's first supercell. The median of those falls was 0.4 eV (17% of the gap), and the largest 1.9 eV. Counting unstable charges too, 27 of 424 states fell by over 0.1 eV. This record's search had one more round than was tested there, and how often that still misses a structure wasn't measured.", "At a charge of −2, −3 and −4, the search's last stage replaced its earlier state, for a gain of under 0.5 eV. That earlier state could still be the lower in a larger supercell or a hybrid.", "To scale any error here, 0.1 eV is 1.7% of this crystal's gap in HSE06. The tests and other runs of ours that the methods' notes cite mostly used earlier builds of the programs."], "on r²SCAN": ["Aligned by the mean electrostatic potential, HSE06's valence-band top lies 0.61 eV below r²SCAN's, and its conduction-band bottom 0.23 eV above r²SCAN's, whose gap is 4.94 eV with the supercell's settings. Unless it is said below, a deep level stays put while those edges move, so its depth changes by that edge's shift.", "With r²SCAN, VASP also relaxed the states that are stable or nearly so in a larger supercell, of 168 atoms whose images lie 13.9 Å apart, and corrected them likewise. That changed their energies by +0.01 eV at 0, +0.01 eV at −1, −0.03 eV at −2, +0.33 eV at −3 and +0.22 eV at −4. The results include those changes, while the structures are the first cell's. Any other charge takes the change of the nearest one that was repeated. Counting from the valence-band top, the first cell alone gave (0/−2) at 4.71 eV; (−2/−4) at 5.37 eV. A still larger cell might move (−2/−4) by up to as much again, either way.", "The level (0/−2) takes more than one electron at once (negative U), and there the charge −1 lies 0.69 eV higher. The level (−2/−4) takes more than one electron at once (negative U), and there the charge −3 lies 0.63 eV higher.", "At a charge of 0, it has 4 C at 2.71 to 2.88 Å, 10 N at 2.93 to 3.24 Å and 4 Si at 3.57 to 3.64 Å. At a charge of −2, it has 4 C at 2.83 to 3.15 Å, 10 N at 2.85 to 3.34 Å and 5 Si at 3.51 to 3.76 Å, and one C atom has moved 1.2 Å away from it. At a charge of −4, it has 4 C at 2.83 to 3.36 Å, 10 N at 2.91 to 3.37 Å and 4 Si at 3.45 to 3.73 Å, and 3 C atoms have moved 0.9 to 1.2 Å off their sites.", "That near the conduction-band bottom, and at so high a charge, (−2/−4) may not lie in the gap at all, given the error of the correction for the cell's size.", "With the Fermi level less than 0.55 eV below the conduction-band bottom its energy is below zero, so it would form until it had pushed the Fermi level back.", "The size correction reaches 2.8 eV in the first supercell, so the energy at a charge of −4 is less sure. By this method, the last electron at a charge of −2 and −4 is bound hardly more deeply, if at all, than one that traps itself in the perfect crystal, which gains 1.38 eV with its self-interaction avoided. So it may belong or pass to the host, and those charges may not be stable. HSE06 often makes so wide a gap too narrow, by a few tenths of an eV or, in the widest, by over 2 eV, so levels may lie further from one edge or both than is given, and one just inside the true gap may be missed. The edges' error also passes into the formation energies of charged states, and of those with a shallow or localised carrier.", "The chemical potentials rest on energies at 0 K in r²SCAN, by our DFT code, of the elements, the host and any competing phases, each relaxed within its symmetry and searched for lower magnetic states in small cells. Those phases were picked from lists of known and predicted crystals by earlier calculations and learned potentials' estimates, so one may have been missed. Unmeasured cells that seem to be only the host with a little of the guest weren't counted."], "on HSE06": ["Our DFT code then relaxed the perfect cell and five of the defect's structures in HSE06, on the same lattice. The perfect cell's atoms moved by up to 0.01 Å, which gained 0.07 eV, and the defect's structures were given the same moves beforehand. The valence-band top and the gap of 5.78 eV are HSE06's by our DFT code for the crystal's own cell, whose atoms were relaxed likewise, but on a k-mesh and with its symmetry kept. That widened the gap by 0.01 eV.", "At each structure's end our DFT code searched for a lower electronic state, with the net spin free. The atoms were held in that search, so it can miss a state that is lower only once they have moved. For the states that count it found none more than 0.03 eV lower.", "With r²SCAN, VASP also relaxed the states that are stable or nearly so in a larger supercell, of 168 atoms whose images lie 13.9 Å apart, and corrected them likewise. That changed their energies by +0.01 eV at 0, +0.01 eV at −1, −0.03 eV at −2, +0.33 eV at −3 and +0.22 eV at −4. HSE06 wasn't run in that cell, and its energies at those charges are given the same changes. A still larger cell might move a level by up to as much again, either way. Any other charge takes the change of the nearest one that was repeated.", "As the Fermi level rises through the gap, the defect's charge goes from 0 to −2, then −4. (0/−2) lies 4.69 eV above the valence-band top and 1.09 eV below the conduction-band bottom. It takes more than one electron at once (negative U), and there the charge −1 lies 0.79 eV higher. (−2/−4) lies 5.49 eV above the valence-band top and 0.29 eV below the conduction-band bottom. It takes more than one electron at once (negative U), and there the charge −3 lies 0.74 eV higher. No positive state was found to be stable in the gap.", "Counting from the valence-band top, the study from r²SCAN's energies, in HSE06's gap of 5.77 eV on r²SCAN's structure, has (0/−2) at 4.69 eV; (−2/−4) at 5.49 eV.", "At a charge of 0, it has 4 C at 2.70 to 2.88 Å, 10 N at 2.93 to 3.25 Å and 3 Si at 3.57 to 3.62 Å. At a charge of −2, it has 10 N at 2.83 to 3.36 Å and 4 C at 2.84 to 3.15 Å, and one C atom has moved 1.2 Å away from it. At a charge of −4, it has 4 C at 2.83 to 3.37 Å, 10 N at 2.89 to 3.37 Å and 5 Si at 3.46 to 3.79 Å, and 3 C atoms have moved 0.9 to 1.2 Å off their sites.", "The defect's own relaxation in HSE06 gained 0.02 eV at 0, 0.02 eV at −1, 0.03 eV at −2, 0.02 eV at −3 and 0.02 eV at −4.", "That near the conduction-band bottom, and at so high a charge, (−2/−4) may not lie in the gap at all, given the error of the correction for the cell's size.", "In the study in r²SCAN, the last electron at a charge of −2 and −4 is bound hardly more deeply, if at all, than one that traps itself in the perfect crystal, which gains 1.38 eV with its self-interaction avoided. So it may belong or pass to the host, and those charges may not be stable. HSE06 often makes so wide a gap too narrow, by a few tenths of an eV or, in the widest, by over 2 eV, so levels may lie further from one edge or both than is given, and one just inside the true gap may be missed."], "on DD-RSH-CAM": ["Our DFT code then relaxed the perfect cell and five of the defect's structures in DD-RSH-CAM, on the same lattice. The perfect cell's atoms moved by up to 0.05 Å, which gained 0.36 eV, and the defect's structures were given the same moves beforehand. The valence-band top and the gap of 7.46 eV are DD-RSH-CAM's by our DFT code for the crystal's own cell, whose atoms were relaxed likewise, but on a k-mesh and with its symmetry kept. That widened the gap by 0.04 eV. DD-RSH-CAM's share of exact exchange falls from 100% at short range to 30% at long range, which is the inverse of the crystal's electronic permittivity, and is half way between at 0.4 Å.", "At each structure's end our DFT code searched for a lower electronic state, with the net spin free. The atoms were held in that search, so it can miss a state that is lower only once they have moved. For the states that count it found none more than 0.03 eV lower.", "With r²SCAN, VASP also relaxed the states that are stable or nearly so in a larger supercell, of 168 atoms whose images lie 13.9 Å apart, and corrected them likewise. That changed their energies by +0.01 eV at 0, +0.01 eV at −1, −0.03 eV at −2, +0.33 eV at −3 and +0.22 eV at −4. DD-RSH-CAM wasn't run in that cell, and its energies at those charges are given the same changes. A still larger cell might move a level by up to as much again, either way. Any other charge takes the change of the nearest one that was repeated.", "As the Fermi level rises through the gap, the defect's charge goes from 0 to −2, then −4. (0/−2) lies 5.84 eV above the valence-band top and 1.62 eV below the conduction-band bottom. It takes more than one electron at once (negative U), and there the charge −1 lies 0.72 eV higher. (−2/−4) lies 6.63 eV above the valence-band top and 0.83 eV below the conduction-band bottom. It takes more than one electron at once (negative U), and there the charge −3 lies 0.59 eV higher. No positive state was found to be stable in the gap.", "Counting from the valence-band top, the study from r²SCAN's energies, in HSE06's gap of 5.8 eV, has (0/−2) at 4.69 eV; (−2/−4) at 5.49 eV. That puts (0/−2) 1.08 eV and (−2/−4) 0.28 eV below HSE06's conduction-band bottom.", "At a charge of 0, it has 4 C at 2.67 to 2.86 Å, 9 N at 2.91 to 3.25 Å and 2 Si at 3.58 Å. At a charge of −2, it has 4 C at 2.81 to 3.12 Å, 10 N at 2.82 to 3.39 Å and 5 Si at 3.51 to 3.75 Å, and one C atom has moved 1.2 Å away from it. At a charge of −4, it has 4 C at 2.80 to 3.34 Å, 10 N at 2.89 to 3.41 Å and 4 Si at 3.47 to 3.74 Å, and 4 C atoms have moved 0.9 to 1.1 Å off their sites.", "The defect's own relaxation in DD-RSH-CAM gained 0.05 eV at 0, 0.05 eV at −1, 0.10 eV at −2, 0.08 eV at −3 and 0.12 eV at −4.", "In the study in r²SCAN, the last electron at a charge of −2 and −4 is bound hardly more deeply, if at all, than one that traps itself in the perfect crystal, which gains 1.38 eV with its self-interaction avoided. So it may belong or pass to the host, and those charges may not be stable."]}, "run_times": ["HSE06 single point, with a search for lower states, in our DFT code (84 atoms): 262 s on 8 vCPUs (AMD EPYC).", "HSE06 relaxation, with a search for lower states, in our DFT code, 6 runs (84 to 85 atoms): 236 to 1,196 s each on 8 vCPUs (AMD EPYC, Intel Xeon).", "HSE06 band edges of the host in our DFT code (14 atoms): 15 s on 16 vCPUs (AMD EPYC).", "HSE06 relaxation of the host's own cell in our DFT code (14 atoms): 46 s on 8 vCPUs (Intel Xeon).", "HSE06 band edges of the host in our DFT code (14 atoms): 40 s on 8 vCPUs (AMD EPYC).", "DD-RSH-CAM single point, with a search for lower states, in our DFT code (84 atoms): 283 s on 8 vCPUs (AMD EPYC).", "DD-RSH-CAM relaxation, with a search for lower states, in our DFT code, 6 runs (84 to 85 atoms): 471 to 2,383 s each on 8 vCPUs (AMD EPYC, Intel Xeon).", "DD-RSH-CAM band edges of the host in our DFT code (14 atoms): 22 s on 16 vCPUs (AMD EPYC).", "DD-RSH-CAM relaxation of the host's own cell in our DFT code (14 atoms): 86 s on 8 vCPUs (AMD EPYC).", "DD-RSH-CAM band edges of the host in our DFT code (14 atoms): 120 s on 8 vCPUs (Intel Xeon).", "HSE06 single point of a reference in our DFT code (1 atoms): 11 s on 8 vCPUs (AMD EPYC).", "r²SCAN single point, with a search for lower states, in our DFT code, 4 runs (84 to 85 atoms): 35 to 66 s each on 8 vCPUs (AMD EPYC, Intel Xeon).", "r²SCAN single point of a reference in our DFT code (1 atoms): 6 s on 8 vCPUs (AMD EPYC).", "G₀W₀ of the host in our DFT code (14 atoms): 20 s on 16 vCPUs (Intel Xeon).", "G₀W₀ of a doped supercell in our DFT code, 2 runs (85 atoms): 85 to 86 s each on 16 vCPUs (AMD EPYC)."]}